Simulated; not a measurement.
{"formula": "BaPbBe2F8", "space_group": "C2/m", "property": "effective masses", "method": {"name": "r²SCAN without spin–orbit coupling or phonons, as the bare bands' conductivity masses, averaged over each edge's carriers at 300 K", "program": "The DFT code and BoltzTraP2 26.3.1"}, "notes": ["A carrier's mass is the harmonic mean over directions.", "The distance to the next band is the least at one k-point, among the states within 0.1 eV of the edge.", "Spin–orbit coupling on its heavy atoms can change the masses markedly.", "Values are capped at 50 mₑ. A heavier mass is only rough, and the interpolation's noise can make it far too light.", "Coordinates of k are in the reciprocal axes of the conventional cell.", "The remaining notes are on the crystal's structure and ground state.", "Without spin–orbit coupling, the gap in r²SCAN of a halide of Tl or Pb is typically about 10% too narrow.", "With spin–orbit coupling a gap in r²SCAN is usually too narrow, so it needn't be nearer the real one than the gap without."], "caution": "Some of these results are doubtful; see the notes after them.", "values": {"electron_mass_mₑ": 2.1, "electron_masses_by_direction_mₑ": {"along b": 1.4, "normal to the bc plane": 1.7, "along c": 7.0}, "electron_density_of_states_mass_mₑ": 4.3, "effective_density_of_conduction_states_at_300_K_per_cm3": 2.2e+20, "conduction_bottom_at": "zone-boundary point k = (0.5, 0.5, −0.5)", "distance_to_the_next_conduction_band_eV": 0.75, "hole_mass_mₑ": 9.8, "hole_masses_by_direction_mₑ": {"along b": 3.8, "at 17° from the normal to the ab plane": 33, "at 17° from a": "over 50"}, "hole_density_of_states_mass_mₑ": 14, "effective_density_of_valence_states_at_300_K_per_cm3": 1.4e+21, "valence_top_at": "zone-boundary point k = (0.5, 0.5, −0.5)", "distance_to_the_next_valence_band_eV": 0.91}, "structure": {"cell": {"a": 7.753, "b": 5.324, "c": 8.622, "beta": 91.98}, "sites": [["Ba", "2a", 0, 0, 0], ["Pb", "2c", 0, 0, 0.5], ["Be", "4i", 0.4152, 0, 0.7416], ["F", "4i", 0.3095, 0, 0.5862], ["F", "4i", 0.3239, 0, 0.9007], ["F", "8j", 0.0281, 0.2605, 0.7418]], "relaxed_in": "r²SCAN", "starting_structure": "a calculated one from the Alexandria database"}, "ground_state": {"method": "r²SCAN", "program": "dft", "energy_above_hull_meV_per_atom": 59, "magnetic_order": "none"}, "notes_on_the_results": {"notes": ["Holes, whose edge lies at the zone-boundary point k = (0.5, 0.5, −0.5): 3.81 mₑ along b, 32.9 at 17° from the normal to the ab plane and 84 at 17° from a, with a harmonic mean of 9.85. Their density-of-states mass, with all bands and valleys, is 14.4 mₑ. At the edge's own wavevector, the next band lies 1.15 eV lower. Among the states within 0.1 eV of the edge, that vertical distance falls to about 0.91 eV."], "on_the_method": {"known_error": "We have no test on bands as narrow as its holes', whose masses depend strongly on the functional, and whose real carriers often hop as small polarons."}}, "run_times": {"this_property": ["r²SCAN single point with band energies (12 atoms, 50 k-points, bands at 86 k-points): 22 s on 4 vCPUs (Intel Xeon).", "r²SCAN single point with band energies, 4 runs (12 atoms, 50 k-points): from 9 s (bands at 320 k-points) to 14 s (bands at 296 k-points) on 16 vCPUs (Intel Xeon), summing to 45 s.", "BoltzTraP2, band interpolation and Boltzmann transport (12 atoms, 3 bands, 607 irreducible k-points): 4 s on 4 vCPUs (AMD EPYC).", "Together these used 14 vCPU-minutes."]}}